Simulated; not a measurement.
{"formula": "Rb4NaI5", "space_group": "R-3m", "property": "effective masses", "method": {"name": "r²SCAN+rVV10 without spin–orbit coupling or phonons, as the bare bands' conductivity masses, averaged over each edge's carriers at 300 K", "program": "The DFT code and BoltzTraP2 26.3.1", "known_error": "We have no test on bands as narrow as its holes', whose masses depend strongly on the functional, and whose real carriers often hop as small polarons, while in our tests the electrons' masses of 12 semiconductors were 8% off HSE06's."}, "notes": ["A carrier's mass is the harmonic mean over directions.", "The distance to the next band is the least at one k-point, among the states within 0.1 eV of the edge.", "Spin–orbit coupling on its heavy atoms can change the masses markedly.", "The remaining notes are on the crystal's structure and ground state.", "The gap of a halide in r²SCAN+rVV10 is typically 25 to 35% too narrow, by our tests.", "With spin–orbit coupling a gap in r²SCAN+rVV10 is usually too narrow, so it needn't be nearer the real one than the gap without."], "structure": {"cell": {"a": 4.999, "c": 62.649}, "sites": [["Rb", "6c", 0, 0, 0.2017], ["Rb", "6c", 0, 0, 0.395], ["Na", "3a", 0, 0, 0], ["I", "3b", 0, 0, 0.5], ["I", "6c", 0, 0, 0.0966], ["I", "6c", 0, 0, 0.3068]], "relaxed_in": "r²SCAN+rVV10", "starting_structure": "a calculated one from the Alexandria database"}, "values": {"electron_mass_mₑ": 0.34, "electron_density_of_states_mass_mₑ": 0.33, "effective_density_of_conduction_states_at_300_K_per_cm3": 4.8e+18, "conduction_bottom_at": "Γ", "distance_to_the_next_conduction_band_eV": 0.47, "hole_mass_mₑ": 7.9, "hole_masses_by_direction_mₑ": {"in the ab plane": 5.8, "along c": 32}, "hole_density_of_states_mass_mₑ": 7.7, "effective_density_of_valence_states_at_300_K_per_cm3": 5.4e+20, "valence_top_at": "Γ", "distance_to_the_next_valence_band_eV": 0.02}, "ground_state": {"method": "r²SCAN+rVV10", "program": "dft", "energy_above_hull_meV_per_atom": 13, "magnetic_order": "none"}, "run_times": {"this_property": ["r²SCAN+rVV10 single point with band energies, 2 runs (10 atoms, 25 k-points): 5 s (bands at 1 k-point) and 10 s (bands at 21 k-points) on 4 vCPUs (AMD EPYC).", "r²SCAN+rVV10 single point with band energies, 4 runs (10 atoms, 25 k-points): from 16 s (bands at 79 k-points) to 30 s (bands at 320 k-points) on 16 vCPUs (Intel Xeon), summing to 89 s.", "BoltzTraP2, band interpolation and Boltzmann transport (10 atoms, 14 bands, 129 irreducible k-points): 5 s on 4 vCPUs (Intel Xeon).", "Together these used 25 vCPU-minutes."]}}